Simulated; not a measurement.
{"formula": "Ho5Sb3", "space_group": "P6_3/mcm", "property": "Mössbauer parameters", "of": {"nucleus": "121Sb"}, "method": {"name": "r²SCAN+rVV10", "program": "our DFT code", "known_error": "In our tests its isomer shifts missed 16 measured ones by 0.5 mm/s on average, and its quadrupole couplings missed 83 measured ones of various elements, three of them Sb's, by 10% in the median."}, "notes": ["The parameters are for atoms at rest. Velocities are for the γ ray of 37.13 keV. The coupling is eQVzz, for the ground level's tabulated quadrupole moment Q of −543 mb (Stone, IAEA, INDC(NDS)-0833, 2021).", "The hyperfine field rests on the calculated magnetic order, leaves out its orbital and dipolar parts, and isn't given as a value. At Sb in Pd₂MnSb it was 15% too large (Phys. Rev. C 13, OSTI 7362589).", "The isomer shift is against InSb, from the density at the nucleus by a straight line that is fitted to the measured shifts of 16 sites. In our tests that line put InSb itself at +0.47 mm/s, and not at zero. How well it ranks similar crystals hasn't been tested. Any hyperfine field from the 4f moments of Ho is left out.", "Spin–orbit coupling is left out, which can move the gradients at and beside Sb. In our tests it moved some heavy elements' by next to nothing, and Bi's in Bi₂Se₃ by over half.", "The gradients are those of the magnetic state, whose order, uneven filling of the orbitals or slight distortion can give a site a gradient or an asymmetry that the structure's symmetry forbids.", "The remaining notes are on the crystal's structure and ground state.", "Ho is calculated as trivalent, with its 4f electrons held in the core, so their moment and levels are left out. Its PAW file is pslibrary's, regenerated with an added f projector that was set by agreement with VASP.", "The ground state's values with spin–orbit coupling are our DFT code's without it, plus the changes that VASP finds in r²SCAN, since our DFT code can't add it with our PAW files that hold 4f electrons in the core."], "caution": "The crystal's structure or ground state is in some doubt; see the notes after the results.", "values": {"sites": {"Sb": {"isomer_shift_mm_per_s": 1.72, "quadrupole_coupling_mm_per_s": -2.92, "Vzz_1e21_V_per_m2": 6.65, "asymmetry": 0.22, "Vzz_axis": "along c", "contact_hyperfine_field_T": null}}}, "structure": {"cell": {"a": 8.867, "c": 6.207}, "sites": [["Ho", "4d", "1/3", "2/3", 0], ["Ho", "6g", 0.2475, 0, 0.25], ["Sb", "6g", 0.6121, 0, 0.25]], "relaxed_in": "r²SCAN+rVV10", "starting_structure": "a calculated one from the Materials Project"}, "ground_state": {"method": "r²SCAN+rVV10", "program": "our DFT code", "energy_above_hull_meV_per_atom": 0, "magnetic_order_without_4f_moments": "ferromagnetic", "kind_of_order_is_decided_in_this_method": false}, "notes_on_the_results": {"notes": ["At Sb the calculation gives a contact hyperfine field of −2.5 T, counted as positive along the crystal's net spin moment.", "By Löwdin's projections, Sb's valence shell holds 1.46 s and 3.77 p electrons, of which the p orbital along the axis of Vzz holds 1.24 electrons, and the two across it 1.27 each on average. These counts move charge from anions to cations, so they compare only between sites with like neighbours, and to about 0.03 electron. In our tests an imbalance of under 0.2 electron followed the gradient poorly. In a few test crystals an s electron was worth about −19 mm/s of shift, and a p electron +1.", "The remaining notes are on the crystal's structure and ground state.", "Learned potentials relaxed some other structures of this formula and put them higher, and DFT didn't calculate them, so one may still be lower.", "The magnetic order is undecided, since a rougher run with opposed spins, which are slight within the atomic spheres, ended near or below parallel spins and wasn't followed up. DFT often gives a metal weak moments, outside its 4f shells, that the real one lacks, so this one's may not be real."]}, "run_times": {"this_property": ["Our DFT code, r²SCAN+rVV10 single point with electric field gradients, 2 runs (16 atoms, spin-polarised): 44 s (288 k-points) and 66 s (490 k-points) on 16 vCPUs (AMD EPYC).", "Our DFT code, r²SCAN+rVV10 single point (16 atoms, 288 k-points, spin-polarised): 75 s on 16 vCPUs (AMD EPYC).", "Together these used 49 vCPU-minutes."]}}